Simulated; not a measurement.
{"formula": "CsCl5", "space_group": "C2/m", "property": "electric field gradients and quadrupole couplings", "method": {"name": "r²SCAN+rVV10", "program": "dft", "known_error": "In our tests on 74 crystals, 83 quadrupole couplings of various elements lay typically 10% from the measured ones, and within 25% four times in five, though small ones can be far off."}, "notes": ["The gradients are for atoms at rest. Vzz is the tensor's principal value of largest size. A coupling is the size of eQVzz/h, for the isotope's tabulated quadrupole moment Q (Stone, IAEA, INDC(NDS)-0833, 2021). A site's number counts its element's sites in the structure's order.", "The remaining notes are on the crystal's structure and ground state.", "DFT overbinds the Cl₃⁻ ion. In our test of the free ion, Cl⁻ and Cl₂ bind by 1.07 eV in CCSD(T), but by 1.50 in r²SCAN and 1.29 in HSE06. So a crystal that holds it can seem more stable than it is, by about that difference for each ion. In our tests on three salts of Br₃⁻ and I₃⁻, which are measured from the solid halogens, r²SCAN and HSE06 differed by under 0.1 eV, against 0.6 to 0.7 for those of F₃⁻.", "The gap of a halide in r²SCAN+rVV10 is typically 25 to 35% too narrow, by our tests."], "values": {"sites": {"Cs": {"Vzz_1e21_V_per_m2": 2.31, "asymmetry": 0.61, "isotope": "133Cs", "quadrupole_coupling_size_MHz": 0.192, "highest_NQR_line_MHz": 0.04}, "Cl1": {"Vzz_1e21_V_per_m2": 57.9, "asymmetry": 0.07, "Vzz_axis": "towards a neighbouring Cl", "isotope": "35Cl", "quadrupole_coupling_size_MHz": 114, "highest_NQR_line_MHz": 57.2}, "Cl2": {"Vzz_1e21_V_per_m2": 24.3, "asymmetry": 0.2, "Vzz_axis": "towards a neighbouring Cl", "isotope": "35Cl", "quadrupole_coupling_size_MHz": 48.1, "highest_NQR_line_MHz": 24.2}, "Cl3": {"Vzz_1e21_V_per_m2": 52.1, "asymmetry": 0.05, "Vzz_axis": "towards a neighbouring Cl", "isotope": "35Cl", "quadrupole_coupling_size_MHz": 103, "highest_NQR_line_MHz": 51.5}}}, "structure": {"cell": {"a": 9.228, "b": 6.572, "c": 7.313, "beta": 125.8}, "sites": [["Cs", "2a", 0, 0, 0], ["Cl", "2c", 0, 0, 0.5], ["Cl", "4i", 0.2833, 0, 0.8272], ["Cl", "4i", 0.4417, 0, 0.5841]], "relaxed_in": "r²SCAN+rVV10", "starting_structure": "a calculated one from the Alexandria database"}, "ground_state": {"method": "r²SCAN+rVV10", "program": "dft", "energy_above_hull_meV_per_atom": 0, "magnetic_order": "none"}, "notes_on_the_results": {"notes": ["By Löwdin's projections, Cl1's p orbital along the axis of Vzz holds 1.07 electrons, and the two across it 1.96 each on average; Cl2's p orbital along the axis of Vzz holds 1.46 electrons, and the two across it 1.89 each on average; Cl3's p orbital along the axis of Vzz holds 1.11 electrons, and the two across it 1.96 each on average. These counts move charge from anions to cations, so they compare only between sites with like neighbours, and to about 0.03 electron. In our tests such counts followed large changes of a gradient, but not always those of about 10%.", "The remaining notes are on the crystal's structure and ground state.", "The crystal's relaxation began in space group Cm with 6 atoms in the primitive cell, and ended within 0.03 Å of the higher symmetry of space group C2/m."]}, "run_times": {"this_property": ["r²SCAN+rVV10 single point with electric field gradients (6 atoms, 245 k-points): 21 s on 4 vCPUs (AMD EPYC).", "r²SCAN+rVV10 single point (6 atoms, 245 k-points): 52 s on 4 vCPUs (Intel Xeon).", "Together these used 4.9 vCPU-minutes."]}}